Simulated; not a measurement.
{"material": "amorphous Hf₅₇Al₄₃ oxide", "family": "amorphous high-κ oxides", "design": {"base": "Al", "second": "Hf", "second_percent": 57, "third": null, "third_percent": 0, "fourth": null, "fourth_percent": 0, "nitrogen": 0}, "nominal_atomic_percent": {"Al": 15.44, "Hf": 20.47, "O": 64.09}, "method": "One cell of this glass, which learned potentials quenched from the melt and DFT then relaxed. One cell's values scatter about the glass's. Springs kept the hot anions from pairing. So fast a quench leaves more disorder than a real glass has, and the composition may really crystallise or unmix. VASP then calculated the cells in r²SCAN+rVV10 at one k-point, without spin. A learned potential proposes how the ions follow a strain or a field, and directions in which it slides are pinned. That can leave one cell's modulus a fifth too high. The moduli are Voigt's averages, an upper bound. Neighbours are counted within 1.32 times the cation's usual distance to its three nearest anions, and their means are over the cations. The mean bond length averages each kind of bond's median. The formation energy is from the elements' crystals and molecules, with no correction. The electrons' responses are plain r²SCAN's. The spectrum is of independent electrons on a finer mesh, with the empty bands raised by HSE06's shift. Tauc's line is fitted where α is 30,000 to 200,000 per cm, and no gap is given where it ends well below the cells' lowest transitions. The index is at 633 nm, from ε∞ in a finite field, with that spectrum's dispersion.", "check_against_measurements": {"summary": "Against measurements on dense films and bulk glasses of oxides and oxynitrides, this method's mean error, and its root-mean-square error in a change, were: density 1% low and 5% (45 cases); Young's modulus 18% low and 21% (29 cases); index 1% high and 3% (34 cases); dielectric constant κ 3% low and 37% (76 cases); Tauc gap 13% low and 23% (31 cases, and 1 with no value). Over amorphous materials of all sorts, they were 1% high and 2% for 50 bond lengths, and 1% high and 13% for 53 coordination numbers. No formation energy or thermal conductivity was compared.", "properties": {"density": {"bar": "met", "least_change_taken_as_resolved": "12%"}, "Young's modulus": {"bar": "missed, with an error in a change of 21% (23% among films), against a bar of 11% and 64% for predicting no change", "least_change_taken_as_resolved": "26%"}, "refractive index": {"bar": "missed, with an error in a change of 4.1% among films, against a bar of 3.5% and 19% for predicting no change", "least_change_taken_as_resolved": "7%"}, "dielectric constant κ": {"bar": "missed, with an error in a change of 37% (45% among films), against a bar of 15% and 90% for predicting no change", "least_change_taken_as_resolved": "57%"}, "Tauc gap": {"bar": "missed, with an error in a change of 23%, against a bar of 9% and 39% for predicting no change", "least_change_taken_as_resolved": "26%"}, "mean bond length": {"bar": "missed, with an error in a change of 2.7% among films, against a bar of 2% and 22% for predicting no change", "least_change_taken_as_resolved": "4%"}, "mean coordination number": {"bar": "missed, with an error in a change of 13% (15% among films), against a bar of 10% and 69% for predicting no change", "least_change_taken_as_resolved": "17%"}}}, "atoms_in_the_cell": {"Al": 16, "Hf": 21, "O": 66}, "density_g_per_cm3": 7.429, "youngs_modulus_gpa": 178.689, "mean_coordination": 5.757, "mean_bond_length_angstrom": 2.005, "formation_energy_ev_per_atom": -3.55, "static_dielectric_constant": 15.711, "refractive_index": 1.959, "tauc_gap_ev": 5.766, "bulk_modulus_gpa": 162.077, "shear_modulus_gpa": 67.878, "electronic_dielectric_constant": 3.745, "hse06_gap_between_levels_at_gamma_ev": 5.562, "failures": [], "structure_from_the_learned_potential": {"cubic_cell_side_angstrom": 10.543, "positions_angstrom": {"Al": [[2.017, 9.977, 5.206], [1.026, 5.175, 4.18], [9.454, 2.711, 4.556], [3.997, 6.148, 9.773], [1.674, 2.257, 5.185], [6.891, 9.372, 5.256], [8.666, 6.239, 1.005], [2.496, 6.442, 2.293], [6.96, 1.403, 2.887], [5.111, 6.559, 4.186], [8.363, 4.932, 3.53], [9.272, 0.442, 6.605], [2.715, 0.604, 2.693], [8.509, 3.194, 8.543], [6.309, 3.886, 5.264], [7.521, 7.428, 3.459]], "Hf": [[5.186, 2.3, 8.21], [2.45, 2.943, 9.811], [10.069, 0.91, 9.53], [0.199, 4.952, 7.017], [10.141, 7.762, 4.212], [4.089, 3.587, 3.026], [0.967, 5.863, 10.062], [9.859, 3.262, 1.416], [5.37, 8.346, 1.616], [4.849, 1.066, 5.289], [9.888, 8.394, 8.707], [3.818, 5.018, 6.569], [4.041, 8.148, 7.195], [2.214, 0.107, 8.036], [6.412, 4.075, 0.404], [10.302, 0.244, 2.929], [8.228, 9.348, 0.856], [2.511, 9.136, 0.263], [5.066, 0.95, 0.493], [6.753, 9.363, 8.38], [7.01, 5.915, 8.309]], "O": [[0.862, 9.693, 9.717], [9.067, 1.722, 7.81], [3.385, 2.577, 4.894], [10.26, 6.069, 5.363], [6.442, 8.923, 10.4], [5.837, 2.604, 3.817], [1.264, 6.842, 3.499], [8.854, 4.692, 7.684], [3.397, 10.43, 4.2], [6.834, 3.331, 8.899], [3.365, 6.349, 8.097], [4.73, 4.759, 4.634], [3.542, 3.511, 7.936], [9.6, 0.449, 0.965], [4.124, 7.58, 0.236], [1.165, 1.727, 8.707], [9.527, 0.969, 4.965], [8.569, 9.961, 9.41], [5.1, 4.654, 1.75], [8.184, 7.65, 8.057], [1.015, 4.28, 8.768], [2.332, 8.998, 6.573], [6.006, 5.009, 6.751], [1.507, 10.165, 1.866], [7.825, 5.521, 10.143], [4.182, 6.923, 5.646], [9.075, 6.51, 2.948], [3.785, 1.827, 2.046], [7.791, 10.067, 6.721], [4.101, 7.003, 2.751], [1.301, 1.573, 3.54], [2.771, 5.039, 10.488], [9.448, 7.715, 0.109], [8.06, 3.765, 4.868], [6.659, 10.372, 1.838], [9.166, 2.738, 10.129], [1.09, 2.727, 0.755], [3.987, 0.895, 7.185], [8.829, 1.954, 2.873], [2.355, 4.723, 2.938], [10.43, 10.03, 7.557], [0.613, 9.458, 4.364], [1.984, 4.991, 5.754], [8.244, 8.192, 4.926], [5.941, 2.457, 6.346], [4.619, 2.828, 10.202], [8.018, 4.472, 1.83], [0.416, 6.74, 8.287], [3.306, 9.099, 8.9], [10.222, 5.2, 0.818], [6.586, 0.35, 4.386], [5.888, 0.606, 9.143], [5.752, 7.595, 8.177], [5.966, 8.258, 3.818], [7.271, 7.459, 1.668], [5.475, 5.357, 9.573], [10.161, 4.115, 3.425], [6.846, 5.865, 4.005], [1.616, 0.847, 6.16], [6.52, 2.188, 1.265], [3.132, 0.862, 9.96], [0.244, 3.223, 5.724], [5.443, 9.468, 6.375], [9.206, 9.096, 2.717], [4.04, 9.896, 1.467], [1.727, 7.294, 0.856]]}}, "structure_relaxed_by_dft": {"cubic_cell_side_angstrom": 10.538, "positions_angstrom": {"Al": [[2.016, 9.967, 5.196], [1.017, 5.178, 4.183], [9.448, 2.715, 4.557], [3.997, 6.134, 9.777], [1.674, 2.25, 5.173], [6.891, 9.374, 5.264], [8.668, 6.24, 1.009], [2.492, 6.433, 2.284], [6.957, 1.401, 2.888], [5.112, 6.55, 4.183], [8.352, 4.938, 3.534], [9.272, 0.443, 6.606], [2.724, 0.597, 2.667], [8.518, 3.195, 8.54], [6.302, 3.871, 5.261], [7.524, 7.448, 3.451]], "Hf": [[5.19, 2.301, 8.206], [2.462, 2.929, 9.812], [10.07, 0.917, 9.543], [0.209, 4.96, 7.017], [10.135, 7.761, 4.205], [4.083, 3.583, 3.022], [0.964, 5.848, 10.053], [9.854, 3.266, 1.425], [5.359, 8.344, 1.631], [4.843, 1.056, 5.288], [9.886, 8.396, 8.71], [3.819, 5.003, 6.569], [4.036, 8.127, 7.196], [2.219, 0.105, 8.022], [6.414, 4.071, 0.398], [10.296, 0.245, 2.928], [8.22, 9.346, 0.854], [2.506, 9.133, 0.257], [5.089, 0.931, 0.49], [6.747, 9.356, 8.382], [7.01, 5.905, 8.301]], "O": [[0.852, 9.695, 9.713], [9.076, 1.721, 7.813], [3.385, 2.581, 4.898], [10.243, 6.078, 5.368], [6.421, 8.944, 10.4], [5.823, 2.59, 3.81], [1.253, 6.843, 3.482], [8.851, 4.69, 7.671], [3.393, 10.437, 4.191], [6.842, 3.335, 8.891], [3.366, 6.336, 8.1], [4.736, 4.749, 4.627], [3.535, 3.506, 7.939], [9.582, 0.452, 0.973], [4.124, 7.567, 0.245], [1.171, 1.72, 8.708], [9.532, 0.976, 4.968], [8.568, 9.959, 9.41], [5.096, 4.651, 1.743], [8.18, 7.647, 8.066], [1.005, 4.268, 8.767], [2.341, 8.995, 6.563], [5.997, 4.994, 6.747], [1.505, 10.161, 1.85], [7.829, 5.529, 10.136], [4.192, 6.907, 5.647], [9.069, 6.512, 2.937], [3.784, 1.832, 2.025], [7.787, 10.072, 6.726], [4.092, 6.999, 2.759], [1.302, 1.569, 3.528], [2.77, 5.024, 10.488], [9.442, 7.716, 0.116], [8.046, 3.762, 4.861], [6.649, 10.371, 1.844], [9.165, 2.751, 10.13], [1.09, 2.723, 0.756], [3.985, 0.901, 7.185], [8.825, 1.957, 2.878], [2.348, 4.722, 2.943], [10.427, 10.006, 7.535], [0.615, 9.455, 4.35], [1.983, 5.013, 5.755], [8.233, 8.192, 4.935], [5.939, 2.45, 6.339], [4.631, 2.812, 10.193], [8.008, 4.474, 1.83], [0.415, 6.738, 8.288], [3.299, 9.087, 8.893], [10.218, 5.199, 0.826], [6.585, 0.348, 4.383], [5.897, 0.613, 9.13], [5.748, 7.587, 8.181], [5.96, 8.259, 3.814], [7.27, 7.469, 1.659], [5.474, 5.343, 9.559], [10.146, 4.126, 3.431], [6.844, 5.879, 3.998], [1.615, 0.841, 6.15], [6.535, 2.184, 1.258], [3.136, 0.849, 9.958], [0.256, 3.232, 5.71], [5.433, 9.462, 6.37], [9.181, 9.094, 2.723], [4.03, 9.895, 1.475], [1.722, 7.284, 0.844]]}}, "run_times": ["melt and quench on the learned potential PET-MAD-S 1.6 (with VASP's single points, to correct its pressure), 4 runs (103 atoms): 2,897 to 6,478 s each on 4 vCPUs (AMD EPYC, Intel Xeon).", "r²SCAN+rVV10 relaxation in VASP, 6 runs (103 atoms): 232 to 1,431 s each on 16 vCPUs (AMD EPYC, Intel Xeon).", "r²SCAN response to a field in VASP, 4 runs (103 atoms): 755 to 1,940 s each on 16 vCPUs (AMD EPYC, Intel Xeon).", "r²SCAN+rVV10 force constants in VASP, 4 runs (103 atoms): 427 to 759 s each on 16 vCPUs (AMD EPYC, Intel Xeon).", "r²SCAN+rVV10 elastic constants in VASP, 6 runs (103 atoms): 656 to 1,142 s each on 16 vCPUs (AMD EPYC, Intel Xeon).", "HSE06 levels in VASP, 4 runs (103 atoms): 126 to 243 s each on 16 vCPUs (AMD EPYC, Intel Xeon).", "r²SCAN optical spectrum in VASP, 4 runs (103 atoms): 424 to 950 s each on 16 vCPUs (AMD EPYC, Intel Xeon).", "melt and quench on the learned potential PET-MAD-S 1.6, 2 runs (103 atoms): 4,311 to 4,903 s each on 4 vCPUs (Intel Xeon)."]}